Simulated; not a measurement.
{"formula": "HfFeAl3", "space_group": "Pnma", "property": "magnetic ground state among collinear orders", "method": {"name": "r²SCAN", "program": "dft", "known_error": "On metals of V to Ni other than oxides and halides in our tests, it told rightly whether a magnet has a net moment or is an antiferromagnet in 82 of 96, made strong magnets' net moments 14% too large on average, and gave moments to 13 of 22 that have no magnetic order. Its competing phases and elements may have used any of our builds. Put on one zero, their energies agreed within 0.13 meV per atom in nine of ten, but about one magnetic run in fifty ended in another state."}, "notes": ["The moments are spins alone, and a site's is that within a sphere whose radius is about 0.4 of its atom's shortest bond.", "The values with spin–orbit coupling rest on a further run, with no atom moved and the spins started along c. All the others leave it out.", "r²SCAN puts the magnetic metals Cr, Fe and Co too low in energy beside many of their compounds, so one that has been made can seem unstable, most of all where that element is among its competing phases.", "Plain r²SCAN's moments in the antiferromagnetic metals that we tested were about right where the measured ones are large, but 1 to 2 μB too high where those are about 2 μB or less. Plain r²SCAN also gives moments, small or large, to many metals that have no magnetic order."], "caution": "Some of these results are doubtful; see the notes after them.", "structure": {"cell": {"a": 8.141, "b": 3.857, "c": 10.256}, "sites": [["Hf", "4c", 0.2016, 0.25, 0.0098], ["Fe", "4c", 0.1359, 0.25, 0.3612], ["Al", "4c", 0.0447, 0.25, 0.5857], ["Al", "4c", 0.335, 0.25, 0.7189], ["Al", "4c", 0.4131, 0.25, 0.2944]], "relaxed_in": "r²SCAN", "starting_structure": "a calculated one from the Alexandria database"}, "values": {"magnetic_order": "antiferromagnetic", "kind_of_order_is_decided_in_this_method": true, "net_moment_μB_per_formula_unit": 0.0, "site_moments_μB": {"Fe": [1.73, -1.73]}, "with_spin_orbit": {"sizes_of_spin_moments_μB": {"Fe": 1.73}}, "without_it_on_the_same_k_points": {"sizes_of_spin_moments_μB": {"Fe": 1.73}}, "list_of_orders": [{"order": "spins opposed in none of the Fe–Fe pairs at 3.79 Å, all at 4.08 Å and half at 4.67 Å", "energy_meV_per_magnetic_atom": -41}, {"order": "spins opposed in none of the Fe–Fe pairs at 3.79 Å, all at 4.08 Å and none at 4.67 Å", "energy_meV_per_magnetic_atom": -40}, {"order": "the ground state's order (spins opposed in all of the Fe–Fe pairs at 3.79 Å, half at 4.08 Å and none at 4.67 Å)", "energy_meV_per_magnetic_atom": -35}, {"order": "spins opposed in none of the Fe–Fe pairs at 3.79 Å, half at 4.08 Å and half at 4.67 Å", "energy_meV_per_magnetic_atom": -9.3}, {"order": "parallel spins", "energy_meV_per_magnetic_atom": 0}]}, "ground_state": {"method": "r²SCAN", "program": "dft", "energy_above_hull_meV_per_atom": 151}, "notes_on_the_results": {"notes": ["By their coarse meshes of k-points, the list's energies can be several meV off.", "Spins are opposed in all of the Fe–Fe pairs at 3.86 Å and in half at 4.09 Å. The spins form (010) layers 1.9 Å apart, two up and two down.", "This is the lowest state found from 16 collinear starts. The list's distances and energies, per Fe, are from rougher runs with fewer k-points, on the structure relaxed from parallel spins. With the two compared states relaxed and with the full k-points, this state lies 53 meV per Fe below parallel spins. The order that is lowest in the list ends 5.2 meV per Fe above this one. The list leaves out further states, from +0.2 up.", "In its magnetic order, a distortion strains the crystal by up to 0.2%, which is averaged out in the structure that is given."]}}